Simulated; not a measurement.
{"formula": "YCuSi", "space_group": "P6_3/mmc", "property": "core-level shift in X-ray photoemission", "of": {"line": "Cu 2p", "reference": "copper, in space group 225"}, "method": {"name": "r²SCAN without spin–orbit coupling, with a core electron lifted to the Fermi level on one atom in a supercell of 108 atoms, and the valence electrons relaxed (ΔSCF). Our own script subtracts the reference crystal's result", "program": "VASP 6.6.1", "known_error": "In our tests on 43 lines of metals it missed the measured shifts by 0.3 eV on average, and Pd's and Pt's in intermetallics were about 0.6 too high."}, "notes": ["A positive shift is a higher binding energy than the reference's. The initial-state part is from the level's depth in the ground state, and the screening part is positive where the hole is screened less well than in the reference. Satellites, vibrations and surfaces are left out.", "The level's depth is from the crystal's own cell, and the screening part from two runs of the supercell with the same settings, with the hole and without. There the hole's atom is a species of its own, and the others may have softer PAW files.", "The reference was calculated at its measured structure."], "structure": {"cell": {"a": 4.098, "c": 7.679}, "sites": [["Y", "2a", 0, 0, 0], ["Cu", "2c", "1/3", "2/3", 0.25], ["Si", "2d", "1/3", "2/3", 0.75]], "relaxed_in": "r²SCAN", "starting_structure": "a measured one from the Crystallography Open Database"}, "values": {"binding_energy_from_the_fermi_level_eV": 933.43, "binding_energy_shift_eV": 0.73, "initial_state_part_eV": 0.8, "screening_part_eV": -0.06, "counted_from": "the Fermi level", "reference_counted_from": "the Fermi level"}, "ground_state": {"method": "r²SCAN", "program": "our DFT code", "energy_above_hull_meV_per_atom": 0, "magnetic_order": "none"}, "notes_on_the_results": {"notes": ["The remaining notes are on the crystal's structure and ground state.", "An estimate puts this formula's other structure higher. It rests on a stored DFT result in ABINIT's r²SCAN, shifted by a fit to the scale of our DFT code's r²SCAN. Only the shift depends on a structure that a learned potential relaxed."]}, "run_times": {"this_property": ["VASP, r²SCAN ground state with its core levels, 2 runs: 18 s (1 atom, 26×26×26 k-mesh) and 44 s (6 atoms, 1,008 k-points) on 16 vCPUs (AMD EPYC).", "VASP, r²SCAN ΔSCF core-level binding energy from a ground state and a core-hole run, 2 runs: 3.9 min (27 atoms, 4×4×4 k-mesh) and 57 min (108 atoms, 18 k-points) on 16 vCPUs (AMD EPYC).", "Together these used 17 vCPU-hours.", "Its runs, timed or not, include those on its reference."]}}